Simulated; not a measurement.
{"formula": "Eu3AuO6", "space_group": "P-1", "property": "band gap and magnetic moments under pressure", "method": {"name": "r²SCAN, from cells of slightly less and more volume with the shape and atoms relaxed, at 0 K", "program": "dft", "known_error": "In our tests of r²SCAN on nine mostly stiff crystals without moments, the gap's dE/d ln V was on average 1.0 eV from the measured one and its dE/dP 7 meV per GPa, though a soft crystal's error per GPa can be many times that, and those tests say nothing of a magnet's slopes."}, "notes": ["The slopes leave out spin–orbit coupling, which can change them.", "The remaining notes are on the crystal's structure and ground state.", "r²SCAN puts Eu's filled 4f levels too high, which narrows the gap of a compound of divalent Eu or closes it, and its volume can be 5% too small. It also binds trivalent Eu too weakly, by about 0.6 eV for each Eu atom beyond its usual error, in our test against measurement.", "Beside the open 4f shell of trivalent Ce, Eu or Yb, the gap in r²SCAN usually opens at the 4f levels, and was 4 to 8 times too narrow in our tests on five oxides.", "r²SCAN can choose the wrong magnetic order, or give one to a crystal that really has none."], "caution": "Some of these results are doubtful; see the notes after them.", "structure": {"cell": {"a": 3.732, "b": 5.598, "c": 7.016, "alpha": 91.1, "beta": 103.29, "gamma": 90.82}, "sites": [["Eu", "1a", 0, 0, 0], ["Eu", "2i", 0.3867, 0.4741, 0.7313], ["Au", "1b", 0, 0, 0.5], ["O", "2i", 0.1269, 0.7884, 0.2943], ["O", "2i", 0.16, 0.2976, 0.3833], ["O", "2i", 0.4859, 0.7456, 0.9801]], "relaxed_in": "r²SCAN", "starting_structure": "a measured one from the Crystallography Open Database"}, "values": {"gap_slope_with_pressure_meV_per_GPa": 3.6, "gap_slope_with_log_volume_eV": -0.44, "least_direct_gap_slope_with_log_volume_eV": -1.09, "log_moment_slope_with_log_volume": 0.13, "hydrostatic_bulk_modulus_GPa": 123}, "ground_state": {"method": "r²SCAN", "program": "dft", "energy_above_hull_meV_per_atom": 0, "band_gap_eV": 0.12, "band_gap_with_spin_orbit_eV": 0.11, "magnetic_order": "ferromagnetic"}, "notes_on_the_results": {"notes": ["With 1% less and more volume (steps of 0.01 in ln V), and the shape and atoms relaxed, in the same magnetic order, the pressure changes by +1.25 and −1.21 GPa, which is a bulk modulus of 123 GPa. Each 1% of volume changes a by 0.18%, b by 0.22% and c by 0.52%, and the angles too.", "The r²SCAN gap changes by +4 meV when squeezed and by −5 meV when stretched, so dE/d ln V is −0.44 eV and dE/dP is 3.6 meV per GPa.", "The least direct gap changes by +11 meV when squeezed and by −11 meV when stretched, so its dE/d ln V is −1.09 eV and its dE/dP is 8.8 meV per GPa.", "The integral of the spin density's size, which is 1.90 μB per atom, changes by −0.13% when squeezed and by +0.13% when stretched, so d ln m/d ln V is 0.13. The net moment doesn't change.", "A slope of under 1 eV in the volume is within the method's error, so even its sign is unsure.", "The remaining notes are on the crystal's structure and ground state.", "Its Eu has a moment of about 6 μB, which marks it as trivalent, or nearly so. The real trivalent ion has no moment in its ground state, since its orbital moment, which is left out here, cancels its spin. r²SCAN also puts its one empty majority-spin 4f level at or just above the Fermi level, which closes any real gap or makes it far too narrow."]}, "run_times": {"this_property": ["r²SCAN relaxation in a fixed cell, 11 runs (10 atoms, 300 k-points, spin-polarised): from 25 s (1 step) to 72 s (5 steps) on 16 vCPUs (AMD EPYC), summing to 8.4 min.", "r²SCAN single point with band energies, 3 runs (10 atoms, 300 k-points, spin-polarised): from 27 s (bands at 429 k-points) to 39 s (bands at 470 k-points) on 16 vCPUs (AMD EPYC), summing to 99 s.", "Together these used 2.7 vCPU-hours."]}}